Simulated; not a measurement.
{"reaction": "AuMe(C2H4) → AuMe + C2H4", "what": "Loss of C2H4 from (ethylene)(methyl)gold as a neutral molecule, in the gas", "ligands": {"Me": "methyl", "C2H4": "ethylene"}, "about": "Each species is calculated as one uncharged molecule in vacuum, in its lowest form found, whatever its form in a real solid, liquid or vapour. Molecules are chosen to fill series, and some have never been made.", "series": ["Loss of L from AuMeL as a neutral molecule, in the gas"], "method": {"program": "The DFT code, in Gaussian basis sets, with all electrons and scalar relativity (X2C).", "structures": "Shapes, conformers and spins were searched with the learned potential OrbMol-v2. The lowest few of each spin were then relaxed in PBE0-D3(BJ), which also gave the harmonic vibrations. That used x2c-TZVPPall on C and H, and the energies' basis on other atoms.", "energies": "Single points on those structures, each with a search for lower electronic states, in x2c-TZVPPall (quadruple zeta from K on) with added diffuse functions, and with no counterpoise correction. Open shells are unrestricted, and so is a singlet where that lowers it. Each species has the spin that is lowest in ωB97M-V, which is the main method. ωB97M(2) is a double hybrid. Its second-order term can fail badly for a partly filled d shell, above all in the first row.", "CCSD(T)": "On restricted Hartree–Fock orbitals, in x2c-TZVPPall, plus MP2's change on going to x2c-QZVPPall with added diffuse functions. Hf to Hg instead have cc-pwCVTZ-PP and cc-pwCVQZ-PP, with core potentials. The valence is correlated, with any shells just under it, and the rest is frozen. It isn't extrapolated to a complete basis.", "thermal_terms": "An ideal gas at 1 bar, of rigid rotors with PBE0-D3(BJ)'s unscaled harmonic vibrations. The entropy of modes under about 100 cm⁻¹ is damped by Grimme's formula. Only one conformer counts, so entropies and free energies of floppy molecules are rough. All the methods share these terms, and the spin–orbit shift.", "charges_and_bond_orders": "Intrinsic charges and spin populations come from the DFT code's own form of intrinsic atomic orbitals, and bond orders are Wiberg–Mayer indices in similar orbitals.", "spin_orbit_coupling": "Its shift is that of self-consistent two-component PBE0, in a triple-zeta basis with spin–orbit core potentials on heavy atoms. A light degenerate radical has its first-order lowering instead, and a free F, Cl or Br atom has its hydride's shift plus that lowering (an atom's from the DFT code's built-in PBE atom)."}, "check_against_measurements": "On 25 measured binding enthalpies of neutral ligands (mostly CO on transition metals, and amines and ethers on group 13), ωB97M-V is off by a mean of 13 kJ/mol (12%), and misses the marks that were set beforehand. Its changes between like molecules are 52% off, and 23 of the 27 clear ones have the right sign. The other methods' mean errors are PBE0-D3(BJ) 14% (a miss), r²SCAN-D4 17% (a miss), ωB97M(2) 27% (a miss), CCSD(T) 9.9% on 18. CCSD(T)'s leaves out 2 cases with a free Cu atom or opposed spins, withheld by a rule made after this check showed that such values can be far off.", "check_of_the_search": "Of 139 random reactions that were searched again, with 2.5 times the effort and other random starts, 0 of 263 species and 2 of 32 saddles came out over 4 kJ/mol lower. The largest fall in a barrier was 41 kJ/mol (13%). The reaction enthalpies moved by a mean of 0.1 kJ/mol (0.04%). That leaves out 1 whose repeat hadn't ended.", "products_less_reactants": {"enthalpy_at_298_K_kJ_per_mol": {"ωB97M-V": 115.8, "PBE0-D3(BJ)": 118.7, "r²SCAN-D4": 122.3, "ωB97M(2)": 121.9, "CCSD(T)": 107.2}, "agreement": "The 5 values agree on its sign. They span 15 kJ/mol, or 13% of ωB97M-V's.", "its_parts_kJ_per_mol": {"ωB97M-V electronic energy": 117.2, "spin–orbit shift": 4.0, "PBE0-D3(BJ) zero-point energy": -6.8, "heating to 298 K": 1.4}, "PBE0-D3(BJ)_entropy_at_298_K_J_per_mol_K": 134, "ωB97M-V_Gibbs_energy_at_1_bar_kJ_per_mol": {"298 K": 76, "500 K": 48, "700 K": 21}, "D3(BJ)_dispersion's_part_of_PBE0's_value_kJ_per_mol": 7.1}, "the_broken_bond_in_PBE0-D3(BJ)": {"ligand": "C2H4", "binds": "by 2 of its 2 possible donor atoms", "distances_Å": {"Au–C": [2.22, 2.221]}, "sum_of_those_bonds'_orders": 0.65, "ligand's_intrinsic_charge_e": -0.03, "ligand's_Bader_charge_e": 0.1, "electronic_energy_to_part_the_unrelaxed_fragments_kJ_per_mol": 137, "their_relaxation_afterwards_kJ_per_mol": {"the rest": -4, "the ligand": -12}}, "ceilings_on_the_rate": {"method": "A rough ceiling, as no path was searched: the equilibrium constant, times the rate at which the two products would rejoin if every collision of hard spheres 5 Å across did so, and at most kT/h. A barrier to rejoining, a change of spin or the need to line up makes the real rate lower, perhaps by powers of ten. It's the forward rate alone, in the high-pressure limit, so a small molecule at a reactor's pressure can be far slower, and a surface far faster. The rates aren't checked against measurements, and an error of 10 kJ/mol changes one 8-fold at 300 °C. The methods share their entropies, whose error can be tenfold too, and isn't in the spread.", "200 °C": {"log10_of_the_rate_per_s": {"ωB97M-V": 4.2, "PBE0-D3(BJ)": 3.9, "r²SCAN-D4": 3.5, "ωB97M(2)": 3.5, "CCSD(T)": 5.1}, "spread_across_methods_in_powers_of_ten": 1.7, "in_ωB97M-V": {"set_by": "the products' parting", "ΔH_kJ_per_mol": 114, "log10_of_the_prefactor_of_exp(−ΔH/RT)_per_s": 16.7}}, "300 °C": {"log10_of_the_rate_per_s": {"ωB97M-V": 6.4, "PBE0-D3(BJ)": 6.1, "r²SCAN-D4": 5.8, "ωB97M(2)": 5.8, "CCSD(T)": 7.2}, "spread_across_methods_in_powers_of_ten": 1.4, "in_ωB97M-V": {"set_by": "the products' parting", "ΔH_kJ_per_mol": 112, "log10_of_the_prefactor_of_exp(−ΔH/RT)_per_s": 16.6}}, "400 °C": {"log10_of_the_rate_per_s": {"ωB97M-V": 7.9, "PBE0-D3(BJ)": 7.7, "r²SCAN-D4": 7.4, "ωB97M(2)": 7.4, "CCSD(T)": 8.6}, "spread_across_methods_in_powers_of_ten": 1.2, "in_ωB97M-V": {"set_by": "the products' parting", "ΔH_kJ_per_mol": 111, "log10_of_the_prefactor_of_exp(−ΔH/RT)_per_s": 16.5}}}, "species": [{"species": "AuMe(C2H4)", "name": "(ethylene)(methyl)gold", "formula": "C3H7Au", "spin": "singlet", "starts_relaxed": {"by the learned potential": 40, "by DFT, until clearly higher": 1}, "in_PBE0-D3(BJ)": {"bonds_to_the_centre": [{"ligand": "Me", "count": 1, "distances_Å": {"Au–C": 2.039}, "bond_order": 0.78, "relaxed_force_constant_N_per_m": 252, "ligand's_intrinsic_charge_e": -0.41}, {"ligand": "C2H4", "count": 1, "binds": "by 2 of its 2 possible donor atoms", "distances_Å": {"Au–C": [2.22, 2.221]}, "sum_of_those_bonds'_orders": 0.65, "ligand's_intrinsic_charge_e": -0.03}], "angles_degrees": {"C–Au–C2H4": [180]}, "centre's_charge_e": {"intrinsic": 0.43, "Bader": 0.13}, "dipole_moment_D": 3.11, "highest_filled_level_eV": -6.72, "orbital_gap_eV": 5.41, "zero_point_energy_kJ_per_mol": 234.6, "entropy_at_298_K_J_per_mol_K": 343, "strongest_harmonic_infrared_bands_[cm⁻¹,km/mol]": [[565, 13], [765, 14], [996, 26], [3036, 29], [3123, 13]], "atoms_Å": "Au 0.000 0.000 0.000; C 1.975 0.471 -0.184; H 2.099 1.557 -0.218; H 2.552 0.090 0.661; H 2.392 0.059 -1.106; C -1.898 -1.149 0.083; C -2.192 0.164 0.315; H -2.007 -1.582 -0.904; H -1.764 -1.846 0.901; H -2.541 0.809 -0.482; H -2.301 0.544 1.324"}}, {"species": "AuMe", "name": "methylgold", "formula": "CH3Au", "spin": "singlet", "spins_tried": ["singlet", "triplet"], "starts_relaxed": {"by the learned potential": 22, "by DFT, until clearly higher": 10}, "in_PBE0-D3(BJ)": {"bonds_to_the_centre": [{"ligand": "Me", "count": 1, "distances_Å": {"Au–C": 2.001}, "bond_order": 1.03, "relaxed_force_constant_N_per_m": 252, "ligand's_intrinsic_charge_e": -0.14}], "centre's_charge_e": {"intrinsic": 0.14, "Bader": -0.01}, "dipole_moment_D": 0.39, "highest_filled_level_eV": -7.04, "orbital_gap_eV": 4.98, "zero_point_energy_kJ_per_mol": 93.6, "entropy_at_298_K_J_per_mol_K": 258, "strongest_harmonic_infrared_bands_[cm⁻¹,km/mol]": [[801, 59], [1202, 40], [1441, 2], [3059, 10], [3169, 2]], "atoms_Å": "Au 0.000 0.000 0.000; C -0.574 1.166 -1.521; H -1.550 1.582 -1.271; H -0.629 0.545 -2.413; H 0.170 1.953 -1.635"}}, {"species": "C2H4", "name": "ethylene", "formula": "C2H4", "smiles": "C=C", "spin": "singlet"}], "run_times": ["search over shapes, conformers and spins, with the learned potential OrbMol-v2, 3 runs (5 to 11 atoms): 14 to 52 s each on 4 vCPUs (AMD EPYC).", "PBE0-D3(BJ) relaxations and vibrations, in the DFT code, 3 runs (5 to 11 atoms): 10 to 449 s each on 4 vCPUs (AMD EPYC).", "single points in four functionals, with PBE0's charges and bond orders, in the DFT code, 3 runs (5 to 11 atoms): 17 to 142 s each on 4 vCPUs (AMD EPYC).", "PBE0 single points without and with spin–orbit coupling, in the DFT code, 3 runs (5 to 11 atoms): 3 to 14 s each on 4 vCPUs (AMD EPYC).", "CCSD(T) in a triple-zeta basis, and MP2 in a quadruple-zeta one, in the DFT code (11 atoms): 66 s on 16 vCPUs (AMD EPYC).", "CCSD(T) in a triple-zeta basis, and MP2 in a quadruple-zeta one, in the DFT code (5 atoms): 19 s on 8 vCPUs (AMD EPYC).", "CCSD(T) in a triple-zeta basis, and MP2 in a quadruple-zeta one, in the DFT code (6 atoms): 5 s on 4 vCPUs (AMD EPYC).", "PBE0-D3(BJ) single points of the two unrelaxed fragments, in the DFT code (5 atoms): 15 s on 4 vCPUs (AMD EPYC)."]}